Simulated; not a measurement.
{"formula": "NbCr2", "space_group": "Fd-3m", "property": "relaxed structure and ground state", "method": {"name": "PBEsol", "program": "VASP 6.6.1", "in_general": "The crystal is relaxed with density functional theory in VASP, a plane-wave PAW code, using PBEsol, a GGA functional, with spin. DFT starts from a learned potential's guess (PET-MAD or PET-OMat) where that lies near the starting structure, and from the starting structure too where the guess goes far. A few collinear magnetic orders are tried wherever a moment survives, and the relaxation keeps the starting symmetry unless such an order lowers it. All this is at 0 K, for perfectly ordered crystals, without zero-point energy, spin–orbit coupling, a Hubbard U or long-range dispersion forces. VASP gives the energies, forces and stresses, and our own optimiser moves the atoms and the cell, with the stress corrected for the finite cutoff."}, "values": {"volume_Å3_per_atom": 13.52, "density_g_per_cm3": 8.06, "formation_energy_eV_per_atom": -0.035, "band_gap_eV": 0.0, "magnetic_order": "none"}, "structure": {"origin_choice": 2, "cell": {"a": 6.872}, "sites": [["Nb", "8a", 0.125, 0.125, 0.125], ["Cr", "16d", 0.5, 0.5, 0.5]], "relaxed_in": "PBEsol", "starting_structure": "a measured one from the Crystallography Open Database", "before_relaxation": {"space_group": "Fd-3m", "origin_choice": 2, "cell": {"a": 6.974}, "sites": [["Nb", "8a", 0.125, 0.125, 0.125], ["Cr", "16d", 0.5, 0.5, 0.5]]}}, "measured": ["Measured at an unlisted temperature: a = 6.974 Å (Izvestiya Akademii Nauk SSSR, Neorganicheskie Materialy 1, 2205, 1965; COD 1524739). The relaxed volume is 4.3% smaller."], "notes_on_the_results": {"notes": ["Relaxed NbCr₂: space group Fd-3m, 6 atoms in the primitive cell, 13.52 Å³ per atom, 8.06 g/cm³", "Neighbours: Nb has 12 Cr at 2.85 Å and 4 Nb at 2.98 Å. Cr has 6 Cr at 2.43 Å and 6 Nb at 2.85 Å [icosahedron].", "Formation energy: −0.035 eV per atom, from bcc Nb (space group Im-3m) and bcc Cr (space group Im-3m).", "Magnetism: no moments. No lower state came from starting with parallel or opposed spins.", "Band gap (PBEsol): none, so it is a metal. The density of states at the Fermi level, averaged over about 0.1 eV, is 1.19 per eV per atom."]}, "run_times": {"this_calculation": ["VASP, PBEsol single point, 17 runs: from 17 s (6 atoms, 432 k-points, light settings) to 4.8 min (12 atoms, 256 k-points, spin-polarised, light settings) on 16 vCPUs, summing to 28 min.", "The learned potential PET-OMat, finite-difference Hessian to precondition DFT's relaxation (6 atoms): 10 s on 4 vCPUs (AMD EPYC).", "VASP, PBEsol relaxation (6 atoms, 6×6×6 k-mesh, 2 steps): 38 s on 16 vCPUs (AMD EPYC).", "VASP, PBEsol single point with band energies (6 atoms, 8×8×8 k-mesh, bands at 68 k-points): 62 s on 16 vCPUs (AMD EPYC).", "Together these used 7.9 vCPU-hours."]}}